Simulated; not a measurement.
{"formula": "Bi2Ge2O7", "space_group": "C2/m", "property": "spin–orbit splittings at the band edges", "method": {"name": "r²SCAN with spin–orbit coupling", "program": "dft", "known_error": "In our tests on 11 semiconductors with no atom heavier than tellurium, r²SCAN's split-off energies were typically 5% under the measured ones (in Carrier and Wei, arXiv:cond-mat/0403409), while its gaps are usually too narrow, and its spin splittings have had only one test against measurement (Sakano et al., arXiv:1205.3005)."}, "notes": ["The bands, and so the gap, were made self-consistent with spin–orbit coupling, with no atom moved.", "The crystal has an inversion, which with time reversal keeps every level twofold, so no band's spins are split.", "Coordinates of k are in the reciprocal axes of the conventional cell.", "The remaining notes are on the crystal's structure and ground state.", "With spin–orbit coupling a gap in r²SCAN is usually too narrow, so it needn't be nearer the real one than the gap without."], "caution": "The crystal's structure or ground state is in some doubt; see the notes after the results.", "structure": {"cell": {"a": 7.323, "b": 9.107, "c": 4.934, "beta": 99.46}, "sites": [["Bi", "4g", 0, 0.2993, 0], ["Ge", "4i", 0.2295, 0, 0.4333], ["O", "2c", 0, 0, 0.5], ["O", "4i", 0.3816, 0, 0.7512], ["O", "8j", 0.2614, 0.1588, 0.2493]], "relaxed_in": "r²SCAN", "starting_structure": "a calculated one, made by putting other elements into a structure from the Materials Project or the Crystallography Open Database and relaxing it with the learned potential PET-OMat"}, "values": {"r²SCAN_gap_without_the_coupling_eV": 2.43, "r²SCAN_gap_with_the_coupling_eV": 2.06, "valence_top_at": "near k = (0.11, 0, 0.39)", "conduction_bottom_at": "zone-boundary point k = (0, 0, 0.5)", "valence_spin_splitting_meV": 0, "valence_spin_splitting_coefficient_α_eV_Å": 0, "conduction_spin_splitting_meV": 0, "conduction_spin_splitting_coefficient_α_eV_Å": 0}, "ground_state": {"method": "r²SCAN", "program": "dft", "energy_above_hull_meV_per_atom": 48, "magnetic_order": "none"}, "notes_on_the_results": {"notes": ["Without the coupling, neither edge is a threefold level that lies clear of the other bands, so no split-off energy is given.", "The remaining notes are on the crystal's structure and ground state.", "Learned potentials relaxed some other structures of this formula and put them higher, and DFT didn't calculate them, so one may still be lower.", "Without spin–orbit coupling, a wide gap in r²SCAN of an oxide of Bi is typically within about 10% of the measured edge of absorption."]}, "run_times": {"this_property": ["r²SCAN+SOC single point with band energies (11 atoms, 60 k-points, with a search for the band edges): 66 s on 16 vCPUs (AMD EPYC)."]}}